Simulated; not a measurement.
{"formula": "Rb2TiO3", "space_group": "Cmce", "property": "Bader charges", "method": {"name": "r²SCAN, with Bader's analysis of the density", "program": "our DFT code", "known_error": "In our tests on over 100 crystals, our DFT code's and VASP's mean charges of an element differed by 0.01 e in the median, and by about 0.3 e at most, in perchlorates, where our DFT code's match a calculation with all the electrons."}, "notes": ["A Bader charge is not an oxidation state: in a salt it's usually smaller, and in an alloy it also counts how the atoms share the space.", "Our own script averages the atoms' charges, and gives any maximum of the density on a bond between two like atoms of a non-metal or metalloid to those atoms.", "The remaining notes are on the crystal's structure and ground state.", "A real form can lie above another if it is made at high pressure or temperature. DFT can also misrank two forms, as r²SCAN puts rutile above anatase, and hcp Co above bcc.", "In a wide-gap oxide of Ti, V, Nb, Ta, Mo or W, the gap in r²SCAN is typically 0 to 15% below the measured edge of absorption, by our tests."], "values": {"mean_charges_e": {"Rb": 0.85, "Ti": 2.17, "O": -1.29}, "mean_basin_volumes_Å3": {"Rb": 26.7, "Ti": 8.5, "O": 19.2}}, "structure": {"cell": {"a": 6.008, "b": 11.936, "c": 13.338}, "sites": [["Rb", "8f", 0, 0.0578, 0.1368], ["Rb", "8f", 0, 0.131, 0.5738], ["Ti", "8f", 0, 0.2456, 0.33], ["O", "8e", 0.25, 0.2775, 0.25], ["O", "8f", 0, 0.1018, 0.362], ["O", "8f", 0, 0.1684, 0.9378]], "relaxed_in": "r²SCAN", "starting_structure": "a calculated one from the Materials Project"}, "ground_state": {"method": "r²SCAN", "program": "our DFT code", "energy_above_hull_meV_per_atom": 6, "magnetic_order": "none"}, "notes_on_the_results": {"notes": ["The remaining notes are on the crystal's structure and ground state.", "The crystal lies 6 meV per atom above another structure of this formula, one built by analogy with a form of K₂TiO₃, in space group Cmcm."]}, "run_times": {"this_property": ["Our DFT code, r²SCAN single point with Bader charges (24 atoms, 108 k-points): 14 s on 16 vCPUs (AMD EPYC)."]}}